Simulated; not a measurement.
{"formula": "Pd3Pt4Au2", "space_group": "P3m1", "property": "Bader charges", "method": {"name": "r²SCAN, with Bader's analysis of the density", "program": "our DFT code", "known_error": "In our tests on over 100 crystals, our DFT code's and VASP's mean charges of an element differed by 0.01 e in the median, and by about 0.3 e at most, in perchlorates, where our DFT code's match a calculation with all the electrons."}, "notes": ["Sites are numbered by element in the order of the structure's list, and are given only where an element's atoms differ by 0.05 e or more.", "A Bader charge is not an oxidation state: in a salt it's usually smaller, and in an alloy it also counts how the atoms share the space.", "Our own script averages the atoms' charges, and gives any maximum of the density on a bond between two like atoms of a non-metal or metalloid to those atoms.", "Electrons between the atoms, as in an electride, count as an atom's unless the density has a maximum there.", "The values leave out spin–orbit coupling."], "caution": "The crystal's structure or ground state is in some doubt; see the notes after the results.", "values": {"mean_charges_e": {"Pd": 0.09, "Pt": -0.07, "Au": 0.01}, "charges_of_unlike_sites_e": {"Pd1": 0.04, "Pd2": 0.11, "Pd3": 0.11}, "mean_basin_volumes_Å3": {"Pd": 14.6, "Pt": 16.4, "Au": 16.7}}, "structure": {"cell": {"a": 2.757, "c": 21.663}, "sites": [["Pd", "1a", 0, 0, 0], ["Pd", "1a", 0, 0, 0.3442], ["Pd", "1b", "1/3", "2/3", 0.6676], ["Pt", "1a", 0, 0, 0.5605], ["Pt", "1a", 0, 0, 0.7754], ["Pt", "1b", "1/3", "2/3", 0.2369], ["Pt", "1b", "1/3", "2/3", 0.4514], ["Au", "1b", "1/3", "2/3", 0.1106], ["Au", "1b", "1/3", "2/3", 0.8895]], "relaxed_in": "r²SCAN", "starting_structure": "a calculated one from the Alexandria database"}, "ground_state": {"method": "r²SCAN", "program": "our DFT code", "energy_above_hull_meV_per_atom": 98, "magnetic_order": "ferromagnetic", "kind_of_order_is_decided_in_this_method": false}, "notes_on_the_results": {"notes": ["The remaining notes are on the crystal's structure and ground state.", "The magnetic order is undecided, since the lowest states are too close to rank with confidence. DFT often gives a metal weak moments that the real one lacks, so this one's may not be real.", "Spin–orbit coupling takes the ground state's largest spin moment from 0.38 to 0.26 μB."]}, "run_times": {"this_property": ["Our DFT code, r²SCAN single point with Bader charges (9 atoms, 882 k-points, spin-polarised): 44 s on 16 vCPUs (AMD EPYC)."]}}